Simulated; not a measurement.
{"formula": "OsTe2", "space_group": "Pa-3", "property": "orbital make-up of the electronic states", "method": {"name": "r²SCAN, with Löwdin's projections of the states", "program": "our DFT code", "known_error": "In our tests on 61 crystals, our DFT code and VASP agreed within 0.05 eV on a centre and 1 point on a share nine times in ten, but another choice of orbitals often changes a share by 10 to 60% of itself, and typically moves a centre by 0.1 eV, or by 0.3 for an early metal's d and 0.7 for a metal's p."}, "notes": ["Our DFT code projects the states on free atoms' orbitals, made orthogonal by Löwdin's method, and our own script averages over energy, so counts and shares are approximate.", "A shell's centre is the mean energy of the middle 80% of its filled states, over all its element's atoms, and its marks are the means around their 10% and 90% points. Its count includes its share of the bonds, so a formally empty shell has one too.", "Energies are from the Fermi level, and states are counted down to −12 eV, or −17 for Te 5s and Te 5p. A shell may have gaps between its marks, so its centre is a mean and needn't be a level. Weight in a distant band can pull a mark far out, and the centre too.", "Densities of states are of both spins, and are converged to about 5%, except beside narrow peaks and in dips. Those at the Fermi level are averaged over about 0.1 eV, so beside a steep edge they take in its tail.", "The rest of the states lies in shells that aren't named, such as most elements' outer s, or in no orbital, as between the atoms. Most metals' empty p shells aren't projected on, so their neighbours' counts and shares take in part of that weight.", "These states are calculated without spin–orbit coupling, which would split Os 5d and Te 5p.", "The remaining notes are on the crystal's structure and ground state.", "A real form can lie above another if it is made at high pressure or temperature. DFT can also misrank two forms, as r²SCAN puts rutile above anatase, and hcp Co above bcc."], "caution": "Some of these results are doubtful; see the notes after them.", "structure": {"cell": {"a": 6.441}, "sites": [["Os", "4a", 0, 0, 0], ["Te", "8c", 0.3729, 0.3729, 0.3729]], "relaxed_in": "r²SCAN", "starting_structure": "a measured one from the Crystallography Open Database"}, "values": {"filled_shells": {"Os 5d": {"electrons_per_atom": 7.3, "centre_eV": -1.75, "lower_mark_eV": -4.7, "upper_mark_eV": -0.3}, "Te 5s": {"electrons_per_atom": 1.8, "centre_eV": -11.7, "lower_mark_eV": -13.3, "upper_mark_eV": -7.8}, "Te 5p": {"electrons_per_atom": 4.0, "centre_eV": -3.68, "lower_mark_eV": -6.5, "upper_mark_eV": -1.0}}, "states_at_the_fermi_level_per_eV_per_atom": 0.015, "mean_states_per_eV_per_atom_in_ranges_from_the_fermi_level": {"−1.5 to 0 eV": 1.32, "−0.3 to 0 eV": 1.07, "0 to 0.3 eV": 0.005, "0 to 1.5 eV": 0.044}, "shares_at_the_fermi_level_percent": {"Os 5d": 70, "Te 5p": 24, "Te 5s": 1, "the rest": 5}, "states_at_the_fermi_level_per_eV_per_atom_of_its_element": {"Os 5d": 0.032, "Te 5s": 0.0, "Te 5p": 0.006}}, "ground_state": {"method": "r²SCAN", "program": "our DFT code", "energy_above_hull_meV_per_atom": 15, "magnetic_order": "none"}, "notes_on_the_results": {"notes": ["Averaged over about 0.1 eV, the curve that gives the ranges' means has 0.060 at its own Fermi level, so the figures at the Fermi level depend much on how the states are smeared and sampled.", "Within 1.5 eV of the Fermi level the density of states, per eV and atom and averaged over about 0.1 eV, is highest (1.81) at −0.30 eV. It stays above half of that from −0.53 to −0.18 eV. Within 1.5 eV of the Fermi level it is lowest (0.005) at +0.10 eV.", "The remaining notes are on the crystal's structure and ground state.", "The crystal lies 15 meV per atom above another structure of this formula, one built by analogy with a form of RuTe₂, in space group Pnnm.", "The ground state's bands, in r²SCAN, touch or overlap only slightly, and that functional can close a real gap."]}, "run_times": {"this_property": ["Our DFT code, r²SCAN single point with density of states (12 atoms, 6×6×6 k-mesh, 10×10×10 k-mesh for the density of states): 18 s on 16 vCPUs (AMD EPYC)."]}}